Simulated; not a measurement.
{"formula": "Tl2SnS3", "space_group": "C2/m", "property": "Bader charges", "method": {"name": "r²SCAN+rVV10, with Bader's analysis of the density", "program": "our DFT code", "known_error": "In our tests on over 100 crystals, our DFT code's and VASP's mean charges of an element differed by 0.01 e in the median, and by about 0.3 e at most, in perchlorates, where our DFT code's match a calculation with all the electrons."}, "notes": ["Sites are numbered by element in the order of the structure's list, and are given only where an element's atoms differ by 0.05 e or more.", "A Bader charge is not an oxidation state: in a salt it's usually smaller, and in an alloy it also counts how the atoms share the space.", "Our own script averages the atoms' charges, and gives any maximum of the density on a bond between two like atoms of a non-metal or metalloid to those atoms.", "The values leave out spin–orbit coupling.", "The remaining notes are on the crystal's structure and ground state.", "A real form can lie above another if it is made at high pressure or temperature. DFT can also misrank two forms, as r²SCAN puts rutile above anatase, and hcp Co above bcc.", "Without spin–orbit coupling, a narrow gap in r²SCAN+rVV10 of a compound of Sb, Te, Hg or Tl can be too wide as well as too narrow.", "With spin–orbit coupling a gap in r²SCAN+rVV10 is usually too narrow, so it needn't be nearer the real one than the gap without."], "caution": "The crystal's structure or ground state is in some doubt; see the notes after the results.", "values": {"mean_charges_e": {"Tl": 0.62, "Sn": 1.55, "S": -0.93}, "charges_of_unlike_sites_e": {"S1": -0.9, "S2": -0.95, "S3": -0.95}, "mean_basin_volumes_Å3": {"Tl": 28.9, "Sn": 18.1, "S": 29.0}}, "structure": {"cell": {"a": 22.97, "b": 3.851, "c": 7.376, "beta": 93.69}, "sites": [["Tl", "4i", 0.0076, 0, 0.2535], ["Tl", "4i", 0.1614, 0, 0.7854], ["Sn", "4i", 0.3496, 0, 0.7224], ["S", "4i", 0.2172, 0, 0.2815], ["S", "4i", 0.4099, 0, 0.4742], ["S", "4i", 0.4139, 0, 0.9874]], "relaxed_in": "r²SCAN+rVV10", "starting_structure": "a measured one from the Crystallography Open Database"}, "ground_state": {"method": "r²SCAN+rVV10", "program": "our DFT code", "energy_above_hull_meV_per_atom": 18, "magnetic_order": "none"}, "notes_on_the_results": {"notes": ["The remaining notes are on the crystal's structure and ground state.", "The crystal lies 18 meV per atom above another structure of this formula, one from our own calculations in space group Pnma."]}, "run_times": {"this_property": ["Our DFT code, r²SCAN+rVV10 single point with Bader charges (12 atoms, 120 k-points): 20 s on 16 vCPUs (AMD EPYC)."]}}